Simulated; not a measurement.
{"formula": "InN", "space_group": "P6_3mc", "property": "core-level binding energy in X-ray photoemission", "of": {"line": "N 1s"}, "method": {"name": "HSE06 without the valence electrons' spin–orbit coupling, with a core electron taken out of one atom in a supercell of 72 atoms, and the valence electrons relaxed (ΔSCF)", "program": "dft", "known_error": "In our tests without moments, this calculation in HSE06 missed 25 measured lines of B to Ti by 0.45 eV on average, mostly on the low side."}, "notes": ["Counted from the valence band's top, an energy tells as much of that top as of the atom's charge, and a spectrum that is counted from the Fermi level would lie higher.", "The energies are the calculation's own, with no measured line to set their scale. In the supercell, the DFT code's search for a lower state of the electrons was off. Satellites, vibrations and surfaces are left out."], "caution": "Some of these results are doubtful; see the notes after them.", "structure": {"cell": {"a": 3.548, "c": 5.722}, "sites": [["In", "2b", "1/3", "2/3", 0], ["N", "2b", "1/3", "2/3", 0.3794]], "relaxed_in": "r²SCAN", "starting_structure": "a measured one from the Crystallography Open Database"}, "values": {"binding_energy_from_the_valence_band_top_eV": null, "counted_from": "the valence band's top"}, "ground_state": {"method": "r²SCAN", "program": "dft", "energy_above_hull_meV_per_atom": 0, "magnetic_order": "none"}, "notes_on_the_results": {"notes": ["The hole leaves the supercell charged, and the permittivity with which that is corrected for couldn't be calculated. So the energies are too low, by up to about 1.5 eV in a supercell of the usual size, and aren't counted as this crystal's values. The range over the sites needs no such correction.", "These are the figures that aren't counted. N 394.28 eV. The same calculation in plain r²SCAN gives 395.16 eV. Part of that difference is the core's own, and alike in all of the element's crystals.", "The remaining notes are on the crystal's structure and ground state.", "In r²SCAN, a gap as narrow as this crystal's is often half the real one, or less."]}, "run_times": {"this_property": ["HSE06 single point (4 atoms, 144 k-points): 9 s on 16 vCPUs (AMD EPYC).", "HSE06 ΔSCF core-level binding energy from a ground state and a spin-polarised core-hole run (72 atoms, 2×2×2 k-mesh): 21 min on 32 vCPUs (AMD EPYC).", "r²SCAN single point (4 atoms, 144 k-points): 4 s on 4 vCPUs (AMD EPYC).", "r²SCAN ΔSCF core-level binding energy from a ground state and a spin-polarised core-hole run (72 atoms, 2×2×2 k-mesh): 63 s on 16 vCPUs (AMD EPYC).", "Together these used 12 vCPU-hours."]}}